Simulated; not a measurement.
{"series": "The ions of TaClₙ(OEt), in the gas", "what_changes": "the number of Cl ligands, n", "about": "These values are gathered from the members' own records, and the series may have further members that aren't given here. A pair of members is compared in the methods that have both. The methods disagree on it if two put it in opposite orders, each by more than any stated margin, and it's otherwise too close to tell if one is within that margin. Signs are counted likewise. A percentage is null where the mean size is within the margin. Agreement between methods doesn't show that they're right.", "quantities": [{"quantity": "the vertical ionisation energy, in eV", "methods_and_checks": ["Single points in PySCF, in a triple-zeta basis with diffuse functions (quadruple zeta for CCSD(T)), on ωB97X-D3(BJ) structures, with a shared spin–orbit shift and, unless the value is vertical, zero-point energy. A member may never have been made. The check that follows covers only the members that are marked as within it. On 24 measured vertical ionisation energies of transition metals' compounds (d⁰ and d¹⁰ halides and oxides, metallocenes and two carbonyls), ωB97M-V is off by a mean of 0.22 eV (2.3%), which passes the limit of 5% that was set beforehand, as do its trends."], "members": [{"member": "Ta(OEt)", "note": "In the reference determinant of CCSD(T), Ta(OEt) is a mixture of spins (⟨S²⟩ is 2.18, against 2.00 for a pure triplet), which makes CCSD(T) and B2GP-PLYP-D3(BJ) less sure.", "ωB97M-V": 6.65, "PBE0-D3(BJ)": 6.33, "r²SCAN-D4": 6.2, "B2GP-PLYP-D3(BJ)": 6.44, "CCSD(T)": 6.63}, {"member": "TaCl(OEt)", "note": "The methods disagree on the spin of TaCl(OEt): the quartet is lower in PBE0-D3(BJ) and r²SCAN-D4, by up to 0.14 eV. The relaxed TaCl(OEt) is taken as the doublet in every method. In ωB97M-V, TaCl(OEt) is a mixture of spins (⟨S²⟩ is 0.96, against 0.75 for a pure doublet), and no energy is corrected for that.", "ωB97M-V": 7.49, "PBE0-D3(BJ)": 7.24, "r²SCAN-D4": 7.26, "B2GP-PLYP-D3(BJ)": 7.23, "CCSD(T)": 7.36}, {"member": "TaCl2(OEt)", "note": "In ωB97M-V, TaCl2(OEt) is a mixture of spins (⟨S²⟩ is 0.25, against 0.00 for a pure singlet), and no energy is corrected for that.", "ωB97M-V": 7.02, "PBE0-D3(BJ)": 6.84, "r²SCAN-D4": 6.78, "B2GP-PLYP-D3(BJ)": 6.8, "CCSD(T)": 6.96}, {"member": "TaCl3(OEt)", "ωB97M-V": 7.27, "PBE0-D3(BJ)": 7.14, "r²SCAN-D4": 7.02, "B2GP-PLYP-D3(BJ)": 6.98, "CCSD(T)": 7.06}, {"member": "TaCl4(OEt)", "ωB97M-V": 10.88, "PBE0-D3(BJ)": 10.37, "r²SCAN-D4": 10.05, "B2GP-PLYP-D3(BJ)": 10.79}], "agreement": {"margin": 0.05, "all methods": {"on_each_member's_sign": {"agree": 5, "disagree": 0}, "on_each_pair's_order": {"agree": 10, "disagree": 0}}, "PBE0-D3(BJ) against ωB97M-V": {"on_each_member's_sign": {"agree": 5, "disagree": 0}, "on_each_pair's_order": {"agree": 10, "disagree": 0}, "mean_difference": -0.278, "mean_absolute_difference_as_percent_of_the_mean_size": 3.5, "mean_absolute_difference_in_changes_between_members_as_percent_of_their_mean_size": 10.1}, "r²SCAN-D4 against ωB97M-V": {"on_each_member's_sign": {"agree": 5, "disagree": 0}, "on_each_pair's_order": {"agree": 10, "disagree": 0}, "mean_difference": -0.4, "mean_absolute_difference_as_percent_of_the_mean_size": 5.1, "mean_absolute_difference_in_changes_between_members_as_percent_of_their_mean_size": 15.8}, "B2GP-PLYP-D3(BJ) against ωB97M-V": {"on_each_member's_sign": {"agree": 5, "disagree": 0}, "on_each_pair's_order": {"agree": 10, "disagree": 0}, "mean_difference": -0.214, "mean_absolute_difference_as_percent_of_the_mean_size": 2.7, "mean_absolute_difference_in_changes_between_members_as_percent_of_their_mean_size": 5.0}, "CCSD(T) against ωB97M-V": {"on_each_member's_sign": {"agree": 4, "disagree": 0}, "on_each_pair's_order": {"agree": 6, "disagree": 0}, "mean_difference": -0.105, "mean_absolute_difference_as_percent_of_the_mean_size": 1.5, "mean_absolute_difference_in_changes_between_members_as_percent_of_their_mean_size": 23.1}}}, {"quantity": "the adiabatic ionisation energy, in eV", "methods_and_checks": ["Single points in PySCF, in a triple-zeta basis with diffuse functions (quadruple zeta for CCSD(T)), on ωB97X-D3(BJ) structures, with a shared spin–orbit shift and, unless the value is vertical, zero-point energy. A member may never have been made. Each ion has the lowest form that any start reached. Other isomers weren't searched for, and may lie lower. The check that follows covers only the members that are marked as within it. On 23 measured adiabatic ionisation energies of transition metals' compounds (small oxides, carbonyls, Cp compounds and three monofluorides), ωB97M-V is off by a mean of 0.22 eV (2.9%), which passes the limit of 5% that was set beforehand, as do its trends."], "members": [{"member": "Ta(OEt)", "note": "In the reference determinant of CCSD(T), Ta(OEt) is a mixture of spins (⟨S²⟩ is 2.18, against 2.00 for a pure triplet), which makes CCSD(T) and B2GP-PLYP-D3(BJ) less sure. The doublet of Ta(OEt)⁺ lies too close to its quartet to be sure of its spin.", "ωB97M-V": 6.56, "PBE0-D3(BJ)": 6.24, "r²SCAN-D4": 6.12, "B2GP-PLYP-D3(BJ)": 6.35, "CCSD(T)": 6.56}, {"member": "TaCl(OEt)", "note": "The methods disagree on the spin of TaCl(OEt): the quartet is lower in PBE0-D3(BJ) and r²SCAN-D4, by up to 0.14 eV. The relaxed TaCl(OEt) is taken as the doublet in every method. In ωB97M-V, TaCl(OEt) is a mixture of spins (⟨S²⟩ is 0.96, against 0.75 for a pure doublet), and no energy is corrected for that. Its own record has more doubts.", "ωB97M-V": 7.2, "PBE0-D3(BJ)": 6.96, "r²SCAN-D4": 6.96, "B2GP-PLYP-D3(BJ)": 7.01, "CCSD(T)": 7.17}, {"member": "TaCl2(OEt)", "note": "In ωB97M-V, TaCl2(OEt) is a mixture of spins (⟨S²⟩ is 0.25, against 0.00 for a pure singlet), and no energy is corrected for that.", "ωB97M-V": 6.89, "PBE0-D3(BJ)": 6.71, "r²SCAN-D4": 6.66, "B2GP-PLYP-D3(BJ)": 6.69, "CCSD(T)": 6.86}, {"member": "TaCl3(OEt)", "ωB97M-V": 6.42, "PBE0-D3(BJ)": 6.31, "r²SCAN-D4": 6.22, "B2GP-PLYP-D3(BJ)": 6.18, "CCSD(T)": 6.29}, {"member": "TaCl4(OEt)", "ωB97M-V": 9.72, "PBE0-D3(BJ)": 9.54, "r²SCAN-D4": 9.5, "B2GP-PLYP-D3(BJ)": 9.65}], "agreement": {"margin": 0.05, "all methods": {"on_each_member's_sign": {"agree": 5, "disagree": 0}, "on_each_pair's_order": {"agree": 9, "disagree": 1}}, "PBE0-D3(BJ) against ωB97M-V": {"on_each_member's_sign": {"agree": 5, "disagree": 0}, "on_each_pair's_order": {"agree": 9, "disagree": 1}, "mean_difference": -0.206, "mean_absolute_difference_as_percent_of_the_mean_size": 2.8, "mean_absolute_difference_in_changes_between_members_as_percent_of_their_mean_size": 6.6}, "r²SCAN-D4 against ωB97M-V": {"on_each_member's_sign": {"agree": 5, "disagree": 0}, "on_each_pair's_order": {"agree": 9, "disagree": 1}, "mean_difference": -0.266, "mean_absolute_difference_as_percent_of_the_mean_size": 3.6, "mean_absolute_difference_in_changes_between_members_as_percent_of_their_mean_size": 6.9}, "B2GP-PLYP-D3(BJ) against ωB97M-V": {"on_each_member's_sign": {"agree": 5, "disagree": 0}, "on_each_pair's_order": {"agree": 10, "disagree": 0}, "mean_difference": -0.182, "mean_absolute_difference_as_percent_of_the_mean_size": 2.5, "mean_absolute_difference_in_changes_between_members_as_percent_of_their_mean_size": 5.0}, "CCSD(T) against ωB97M-V": {"on_each_member's_sign": {"agree": 4, "disagree": 0}, "on_each_pair's_order": {"agree": 6, "disagree": 0}, "mean_difference": -0.0475, "mean_absolute_difference_as_percent_of_the_mean_size": 0.7, "mean_absolute_difference_in_changes_between_members_as_percent_of_their_mean_size": 14.6}}}, {"quantity": "the adiabatic electron affinity, in eV", "methods_and_checks": ["Single points in PySCF, in a triple-zeta basis with diffuse functions (quadruple zeta for CCSD(T)), on ωB97X-D3(BJ) structures, with a shared spin–orbit shift and, unless the value is vertical, zero-point energy. A member may never have been made. Each ion has the lowest form that any start reached. Other isomers weren't searched for, and may lie lower. The check that follows covers only the members that are marked as within it. On 36 measured adiabatic electron affinities of transition metals' compounds (mostly oxides and carbonyls, with only two halides), ωB97M-V is off by a mean of 0.20 eV (9.8%), which passes the limit of 12% that was set beforehand, as do its trends."], "members": [{"member": "Ta(OEt)", "note": "In the reference determinant of CCSD(T), Ta(OEt) is a mixture of spins (⟨S²⟩ is 2.18, against 2.00 for a pure triplet), which makes CCSD(T) and B2GP-PLYP-D3(BJ) less sure.", "ωB97M-V": 0.29, "PBE0-D3(BJ)": 0.41, "r²SCAN-D4": 0.53, "B2GP-PLYP-D3(BJ)": 0.25, "CCSD(T)": 0.32}, {"member": "TaCl(OEt)", "note": "The methods disagree on the spin of TaCl(OEt): the quartet is lower in PBE0-D3(BJ) and r²SCAN-D4, by up to 0.14 eV. The relaxed TaCl(OEt) is taken as the doublet in every method. The methods disagree on the spin of TaCl(OEt)⁻: the singlet is lower in r²SCAN-D4, by up to 0.10 eV. The relaxed TaCl(OEt)⁻ is taken as the triplet in every method. Its own record has more doubts.", "ωB97M-V": 0.83, "PBE0-D3(BJ)": 0.81, "r²SCAN-D4": 0.61, "B2GP-PLYP-D3(BJ)": 0.84, "CCSD(T)": 0.91}, {"member": "TaCl2(OEt)", "note": "In ωB97M-V, TaCl2(OEt) is a mixture of spins (⟨S²⟩ is 0.25, against 0.00 for a pure singlet), and no energy is corrected for that."}, {"member": "TaCl3(OEt)", "note": "In ωB97M-V, TaCl3(OEt)⁻ is a mixture of spins (⟨S²⟩ is 0.18, against 0.00 for a pure singlet), and no energy is corrected for that.", "ωB97M-V": 1.62, "PBE0-D3(BJ)": 1.38, "r²SCAN-D4": 1.4, "B2GP-PLYP-D3(BJ)": 1.46, "CCSD(T)": 1.69}, {"member": "TaCl4(OEt)", "ωB97M-V": 2.25, "PBE0-D3(BJ)": 2.01, "r²SCAN-D4": 1.87, "B2GP-PLYP-D3(BJ)": 1.97}]}, {"quantity": "the peak of the total cross section for ionisation by electrons, in Å²", "methods_and_checks": ["The binary-encounter-Bethe (BEB) model, on PySCF's Hartree–Fock orbitals with its threshold moved to DFT's ionisation energy, or on G₀W₀'s levels from ωB97X-D3(BJ). Both have core potentials beyond Ne. On 1 measured peak cross section of a transition metal's compound, BEB on Hartree–Fock's levels is off by 0.30 Å² (2.0%), but that is too few to judge."], "members": [{"member": "Ta(OEt)", "note": "In the reference determinant of CCSD(T), Ta(OEt) is a mixture of spins (⟨S²⟩ is 2.18, against 2.00 for a pure triplet), which makes CCSD(T) and B2GP-PLYP-D3(BJ) less sure.", "BEB on Hartree–Fock's levels": 12.6, "BEB on G₀W₀'s levels": 15.0}, {"member": "TaCl(OEt)", "note": "The methods disagree on the spin of TaCl(OEt): the quartet is lower in PBE0-D3(BJ) and r²SCAN-D4, by up to 0.14 eV. The relaxed TaCl(OEt) is taken as the doublet in every method. In ωB97M-V, TaCl(OEt) is a mixture of spins (⟨S²⟩ is 0.96, against 0.75 for a pure doublet), and no energy is corrected for that.", "BEB on Hartree–Fock's levels": 14.8, "BEB on G₀W₀'s levels": 16.9}, {"member": "TaCl2(OEt)", "note": "In ωB97M-V, TaCl2(OEt) is a mixture of spins (⟨S²⟩ is 0.25, against 0.00 for a pure singlet), and no energy is corrected for that.", "BEB on Hartree–Fock's levels": 17.5, "BEB on G₀W₀'s levels": 19.7}, {"member": "TaCl3(OEt)", "BEB on Hartree–Fock's levels": 19.3, "BEB on G₀W₀'s levels": 22.4}, {"member": "TaCl4(OEt)", "BEB on Hartree–Fock's levels": 21.7, "BEB on G₀W₀'s levels": 25.3}], "agreement": {"BEB on G₀W₀'s levels against BEB on Hartree–Fock's levels": {"on_each_member's_sign": {"agree": 5, "disagree": 0}, "on_each_pair's_order": {"agree": 10, "disagree": 0}, "mean_difference": 2.68, "mean_absolute_difference_as_percent_of_the_mean_size": 15.6, "mean_absolute_difference_in_changes_between_members_as_percent_of_their_mean_size": 17.2}}}, {"quantity": "the mean static electronic polarisability, in Å³", "methods_and_checks": ["ωB97M-V without its VV10 term, in PySCF, with all electrons in x2c-TZVPPall and diffuse functions. The polarisability is the electronic part alone, from the dipole in small static fields. The check that follows covers only the members that are marked as within it. On 16 measured polarisabilities (of hydrides, halides, three metallocenes and OsO4), ωB97M-V is off by a mean of 0.31 Å³ (3.6%), which passes the limit of 6% that was set beforehand, as do its trends."], "members": [{"member": "Ta(OEt)", "note": "In the reference determinant of CCSD(T), Ta(OEt) is a mixture of spins (⟨S²⟩ is 2.18, against 2.00 for a pure triplet), which makes CCSD(T) and B2GP-PLYP-D3(BJ) less sure.", "ωB97M-V": 16.6}, {"member": "TaCl(OEt)", "note": "The methods disagree on the spin of TaCl(OEt): the quartet is lower in PBE0-D3(BJ) and r²SCAN-D4, by up to 0.14 eV. The relaxed TaCl(OEt) is taken as the doublet in every method. In ωB97M-V, TaCl(OEt) is a mixture of spins (⟨S²⟩ is 0.96, against 0.75 for a pure doublet), and no energy is corrected for that.", "ωB97M-V": 14.9}, {"member": "TaCl2(OEt)", "note": "In ωB97M-V, TaCl2(OEt) is a mixture of spins (⟨S²⟩ is 0.25, against 0.00 for a pure singlet), and no energy is corrected for that.", "ωB97M-V": 15.9}, {"member": "TaCl3(OEt)", "ωB97M-V": 17.2}, {"member": "TaCl4(OEt)", "ωB97M-V": 19.5}]}]}